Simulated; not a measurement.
{"formula": "FePSe", "space_group": "P2_1/c", "property": "elastic stiffness", "method": {"name": "r²SCAN, from the stresses under strains of about 1% with the atoms relaxed, at 0 K", "program": "dft", "known_error": "In our tests of r²SCAN on semiconductors and insulators without moments, the bulk modulus was typically 6% from the measured one (167 crystals), and the shear modulus 4%, mostly too high (57)."}, "notes": ["The constants are the independent ones, in Voigt's notation, with x along a and y in the plane of a and b.", "The first three moduli are a polycrystal's, as Hill's means of Reuss's and Voigt's bounds, and they give the sound speeds and the Debye temperature. The hydrostatic bulk modulus is a single crystal's, in the limit of zero pressure. The minimum conductivity is Cahill's estimate of what vibrations alone would carry in the same solid fully disordered, at high temperature, and isn't the crystal's.", "An elastically stable crystal can still have unstable vibrations."], "caution": "The crystal's structure or ground state is in some doubt; see the notes after the results.", "structure": {"cell": {"a": 5.71, "b": 5.684, "c": 5.768, "beta": 112.29}, "sites": [["Fe", "4e", 0.2356, 0.0077, 0.2131], ["P", "4e", 0.3578, 0.1329, 0.6202], ["Se", "4e", 0.1619, 0.6273, 0.3163]], "relaxed_in": "r²SCAN", "starting_structure": "a calculated one from the Materials Project"}, "values": {"bulk_modulus_GPa": 150, "shear_modulus_GPa": 127, "young_modulus_GPa": 297, "poisson_ratio": 0.17, "elastically_stable": true, "elastic_constants_GPa": {"C11": 327, "C12": 55.7, "C13": 54.5, "C22": 382, "C23": 43.4, "C33": 340, "C44": 122, "C55": 102, "C66": 131, "C15": 11.3, "C25": -11.6, "C35": -37.9, "C46": -21.9}, "density_g_per_cm3": 6.36, "hydrostatic_bulk_modulus_GPa": 149, "bulk_modulus_bounds_GPa": [149, 151], "shear_modulus_bounds_GPa": [123, 131], "universal_anisotropy_index": 0.31, "bulk_over_shear_modulus": 1.18, "young_moduli_along_x_y_z_GPa": [308, 368, 313], "linear_compressibilities_along_x_y_z_per_TPa": [2.28, 2.04, 2.41], "longitudinal_sound_speed_km_per_s": 7.08, "transverse_sound_speed_km_per_s": 4.47, "mean_sound_speed_km_per_s": 4.92, "debye_temperature_K": 601, "minimum_lattice_thermal_conductivity_W_per_m_K": 1.5}, "measured": ["Measured: density 6.2 g/cm³ (arsenopyrite type, 298 K, X-ray density)."], "ground_state": {"method": "r²SCAN", "program": "dft", "energy_above_hull_meV_per_atom": 124, "magnetic_order": "none"}, "notes_on_the_results": {"notes": ["The remaining notes are on the crystal's structure and ground state.", "Another structure of this formula, one from OQMD in space group P2_1/c too but with its atoms arranged differently, lies 121 meV per atom below the crystal.", "In the search of magnetic orders, one start lost its moments as it relaxed, and ended about 121 meV per atom below the ground state that is given, in another structure. So the crystal has a lower form.", "In r²SCAN, a gap as narrow as this crystal's is often half the real one, or less."]}, "run_times": {"this_property": ["r²SCAN relaxation in a fixed cell for the elastic constants, 8 runs (12 atoms, 12×12×12 k-mesh): from 2.6 min (4 steps) to 5.7 min (5 steps) on 16 vCPUs (AMD EPYC), summing to 33 min."]}}